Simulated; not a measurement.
{"formula": "YFePdGe2", "space_group": "I-4m2", "property": "altermagnetism and spin splitting", "method": {"name": "r²SCAN", "program": "dft", "known_error": "Its classing of a given order agreed with a second analysis for all 137 antiferromagnets in our tests, so it is as sure as the calculated order and structure."}, "notes": ["In the calculated order, spins are opposed in all of the Fe–Fe pairs at 4.12 Å and in none at 5.82 Å. The real crystal's pattern can be another.", "The remaining notes are on the crystal's structure and ground state.", "r²SCAN puts the magnetic metals Cr, Fe and Co too low in energy beside many of their compounds, so one that has been made can seem unstable, most of all where that element is among its competing phases.", "r²SCAN can give a metal moments that are too large, or that the real one lacks, and can choose the wrong order."], "caution": "The crystal's structure or ground state is in some doubt; see the notes after the results.", "structure": {"cell": {"a": 4.116, "c": 10.39}, "sites": [["Y", "2a", 0, 0, 0], ["Fe", "2c", 0, 0.5, 0.25], ["Pd", "2d", 0, 0.5, 0.75], ["Ge", "4e", 0, 0, 0.3814]], "relaxed_in": "r²SCAN", "starting_structure": "a calculated one from the Open Quantum Materials Database"}, "values": {"is_altermagnet": false, "largest_spin_moment_within_a_sphere_μB": 2.81}, "ground_state": {"method": "r²SCAN", "program": "dft", "energy_above_hull_meV_per_atom": 36, "magnetic_order": "antiferromagnetic"}, "notes_on_the_results": {"notes": ["It isn't an altermagnet, since a translation takes one spin's atoms to the other's, which makes the two spins' bands the same at every k-point. None of the orders that were searched is one.", "The remaining notes are on the crystal's structure and ground state.", "In its magnetic order, a distortion strains the crystal by up to 0.4%, which is averaged out in the structure that is given."]}}